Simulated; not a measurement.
{"formula": "InAlSb2", "space_group": "R3m", "property": "point defect", "of": {"defect": "Sb vacancy", "site": ["Sb", "3a", 0, 0, 0.6199]}, "method": {"name": "DD-RSH-CAM supercell at one k-point, with the atoms held where r²SCAN+rVV10 left them after a search in PBEsol, and corrected for its size", "program": "Our DFT code for the hybrid's energies, with VASP 6.6.1 for the search and the defect's orbitals, our DFT code for the band gap and the permittivities, and pydefect 0.10.1 for the correction", "known_error": "Seven anion vacancies' levels were 0.2 eV from measured ones on average. Those checks against measurement, and any on this hybrid's levels in the notes, took its energies from VASP, and weren't repeated with our DFT code's, which are used here."}, "notes": ["Charges from +3 to −3 were calculated, in a supercell of 48 atoms whose images lie 11.9 Å apart. There, at one mean-value k-point, away from Γ, VASP relaxed 21 defect structures with PBEsol, and then, with r²SCAN+rVV10, the best at each charge that the defect held. A relaxation stops, often at its first step in the second functional, once it is predicted to gain under 4 meV more in the first or 8 meV in the second, and that gain is counted. One that runs out of steps may have up to 50 meV left. The size correction (after Kumagai and Oba) uses a static permittivity of 13.6 to 13.7 by axis. Of two sites it is on the one that is lowest at a charge of +3, by 0.63 eV in PBEsol. Its other charges were started only there, and on another site its levels may differ.", "Only the nearest neighbours are listed, so longer bonds may be left out.", "The remaining notes are on the crystal's structure and ground state.", "Without spin–orbit coupling, a narrow gap in r²SCAN+rVV10 of a compound of Sb, Te, Hg or Tl can be too wide as well as too narrow.", "With spin–orbit coupling a gap in r²SCAN+rVV10 is usually too narrow, so it needn't be nearer the real one than the gap without."], "caution": "Some of these results are doubtful; see the notes after them.", "structure": {"cell": {"a": 4.48, "c": 21.959}, "sites": [["In", "3a", 0, 0, 0], ["Al", "3a", 0, 0, 0.4989], ["Sb", "3a", 0, 0, 0.1285], ["Sb", "3a", 0, 0, 0.6199]], "relaxed_in": "r²SCAN+rVV10", "starting_structure": "a calculated one from the Alexandria database"}, "values": {"host_band_gap_eV": 1.23, "stable_charges": [1, 0, -1, -2, -3], "further_charges_may_be_stable": true, "transition_levels": [{"charges": "+1/0", "above_valence_band_eV": 0.25, "below_conduction_band_eV": 0.97}, {"charges": "0/-1", "above_valence_band_eV": 0.42, "below_conduction_band_eV": 0.81}, {"charges": "-1/-2", "above_valence_band_eV": 1.08, "below_conduction_band_eV": 0.15}, {"charges": "-2/-3", "above_valence_band_eV": 1.09, "below_conduction_band_eV": 0.14}]}, "ground_state": {"method": "r²SCAN+rVV10", "program": "our DFT code", "energy_above_hull_meV_per_atom": 15, "magnetic_order": "none"}, "notes_on_the_results": {"notes": ["VASP then ran DD-RSH-CAM on five of the defect's structures and on the perfect cell, with the atoms held. Those are the states that were stable in r²SCAN or might become so, and the hybrid hasn't tested any other charge. The valence-band top is the perfect cell's highest level, moved by r²SCAN's step from its k-point to the true top, and the gap of 1.2 eV is DD-RSH-CAM's by our DFT code. These values leave out spin–orbit coupling, which narrows the ground state's gap by 0.22 eV. DD-RSH-CAM's share of exact exchange falls from 100% at short range to 8% at long range, which is the inverse of the crystal's electronic permittivity, and is half way between at 0.4 Å. Our DFT code then ran each of VASP's DD-RSH-CAM supercells again, with its own PAW files, starting from VASP's spins, and sought no other spin. The hybrid's energies and forces, the potentials for its size corrections and the perfect cell's levels are all our DFT code's. VASP's runs give only the shapes and heights of the defect's orbitals, which decide whether a state counts, and the atoms' shares of the spin.", "As the Fermi level rises through the gap, the defect's charge seems to go from +1 to 0, then −1, then −2, then −3. (+1/0) lies 0.25 eV above the valence-band top and 0.97 eV below the conduction-band bottom. (0/−1) lies 0.42 eV above the valence-band top and 0.81 eV below the conduction-band bottom. (−1/−2) lies 1.08 eV above the valence-band top and 0.15 eV below the conduction-band bottom. (−2/−3) lies 1.09 eV above the valence-band top and 0.14 eV below the conduction-band bottom.", "At a charge of +1, its nearest Al (at first 2.66 Å away) moves about 0.3 Å outwards, and its 3 nearest In (at first 2.78 Å away) move by up to 0.4 Å outwards and 0.7 Å inwards. At a charge of 0, with one unpaired electron and 42% of the atoms' spin on two In, one In atom nearby moves 1.0 Å towards the site, and then has 3 Sb at 2.96 to 2.99 Å and 2 In at 3.10 Å, while 2 other In atoms move 0.6 Å towards the site. At a charge of −1, one In atom nearby moves 1.0 Å towards the site, and then has 3 Sb at 2.87 to 3.19 Å, 1 Al at 3.22 Å and 1 In at 3.26 Å, while 2 other In atoms move 0.7 to 0.9 Å towards the site. At a charge of −2, with one unpaired electron and 52% of the atoms' spin on one In, one Al and four Sb, one In atom nearby moves 1.0 Å towards the site, and then has 3 Sb at 2.88 to 3.21 Å, 2 In at 3.09 to 3.44 Å and 1 Al at 3.21 Å, while 2 other In atoms move 0.7 to 1.0 Å towards the site. At a charge of −3, one In atom nearby moves 1.1 Å towards the site, and then has 3 Sb at 2.89 to 3.30 Å, 2 In at 3.04 to 3.35 Å and 1 Al at 3.09 Å, while 2 other In atoms move 0.8 to 1.1 Å towards the site.", "That near the conduction-band bottom, and at so high a charge, (−1/−2) and (−2/−3) may not lie in the gap at all, given the error of the correction for the cell's size.", "The study in r²SCAN has these doubts, which the hybrid hasn't tested. A separate search, for the crystal's doping limits, found this defect lower, with a formation energy at the valence-band top of 4.07 eV at a charge of −3, though perhaps on another site. So a stable charge or a level may be missing or wrong here.", "The charges 0 and −2 are stable by 0.08 eV at most, which is within this method's error, so they may not all be stable.", "The remaining notes are on the crystal's structure and ground state.", "The crystal lies 15 meV per atom above another structure of this formula, one from Alexandria in space group I-42d."]}, "run_times": {"this_property": ["Our DFT code, r²SCAN DFPT permittivity and Born charges with their ground state (4 atoms, 196 k-points, 9×9×9 k-mesh for the density and further k-points of its own for the field's response): 1.9 min on 4 vCPUs (AMD EPYC).", "Our DFT code, RPA@r²SCAN dielectric matrix at one q-point with its ground state (4 atoms, 4 k-points, 1,142 empty bands, 150 eV screening cutoff): 10 s on 16 vCPUs (AMD EPYC).", "Our DFT code, DD-RSH-CAM single point (4 atoms, 108 k-points): 20 s on 16 vCPUs (AMD EPYC).", "Our DFT code, r²SCAN single point, 2 runs (4 atoms): 4 s (108 k-points) and 7 s (338 k-points) on 4 vCPUs (AMD EPYC).", "Our DFT code, r²SCAN single point with band energies, 3 runs (4 atoms, 196 k-points): from 6 s (bands at 3 k-points) to 10 s (bands at 98 k-points) on 4 vCPUs (AMD EPYC), summing to 25 s.", "Our DFT code, HSE06 single point (4 atoms, 108 k-points): 15 s on 16 vCPUs (AMD EPYC).", "Our DFT code, r²SCAN DFPT Γ-point phonons, permittivity and Born charges with their ground state (4 atoms, 196 k-points, 9×9×9 k-mesh for the density and further k-points of its own for the field's response): 57 s on 16 vCPUs (AMD EPYC).", "pydefect, finite-size charge corrections, 32 runs: 2 to 3 s each on 4 vCPUs, summing to 67 s.", "Our DFT code, DD-RSH-CAM single point of a supercell, 6 runs (1 k-point): from 95 s (48 atoms) to 6.2 min (47 atoms, spin-polarised) on 4 vCPUs (Intel Xeon), summing to 24 min.", "Its runs, timed or not, include those on the perfect crystal, and the semilocal search for the defect's structures."]}}